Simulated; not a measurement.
{"film": "amorphous In–Ga oxide (In:Ga = 1:2)", "defect": "an oxygen vacancy", "method": "Plane-wave PAW DFT in VASP 6.6.1, with the potentials In_d, Ga_d_GW, Zn, O and H, at 450 eV, in a periodic amorphous cell of about 72 metal atoms, made self-consistent at the one k-point (¼, ¼, ¼). Each run begins with a rough one in PBEsol, which in a charged cell gives a BRMIX warning, as it starts from neutral atoms. Every run is a single point at a structure that r²SCAN relaxed in our DFT code, in a cell that a learned potential had quenched. A defect's structure is a minimum from a search about one site. It needn't be the lowest there, nor its charge the stable one. The cell has one defect for about 100 O, and a uniform background cancels any charge. Its O are matched to the perfect film's by the least movement, which also names any vacant site, and a distance from the defect is from the nearest of that site and its H. r²SCAN and LAK are meta-GGAs, and HSE06 is a screened hybrid. A quadrupole coupling, as NMR sees it, is C_Q = eQV_zz/h, where V_zz is the largest principal value in size of the electric field gradient at the nucleus, with the atoms at rest and no spin. η is that tensor's asymmetry, from 0 to 1, and near 1 the sign of C_Q means little. Q is 2.85783 for ²H, −25.58 for ¹⁷O, 772 for ¹¹⁵In, 107 for ⁷¹Ga and 122 for ⁶⁷Zn, in mb (Pyykkö, Mol. Phys. 116, 1328, 2018), the last good to 8%. The cores are frozen, so their polarisation is left out. The atoms described are any H, any hydroxyl's O, the nearest metal to any H on metal and, where electrons are trapped, the nearby metal or pair of metals whose spheres gain most s electrons in r²SCAN. Beside an H, those must also match the metals that hold the electrons in our DFT code. If that leaves no O or no metal, the most changed one is added, which is that within 4 Å whose 1s level the defect moves most, up or down. In, Ga and Zn count as bonded to O within 2.65, 2.35 and 2.5 Å, and to H within 2.45, 2.2 and 2.25, and H to O within 1.3.", "film's_making": "The film is modelled by 8 cubic, periodic and stoichiometric cells of 180 atoms, with no surface and no hydrogen of their own. A learned potential cooled each from a melt, at 10 K/ps from 1,900 to 700 K, at no pressure. r²SCAN relaxed the cells to zero pressure, though a cube keeps a shear stress of about 1 GPa, and aged them: it put a vacancy (neutral, and +2) or a proton at each O, or a hydride beside each metal atom, relaxed, undid that and relaxed again, and kept any form that was over 0.04 eV lower with no O–O or metal–metal bond. A wider search can still find lower ones. A sputtered or ALD film isn't made so, and its structure may differ.", "known_errors": "Against PySCF's r²SCAN with all electrons in 11 small molecules, the gradients at In, Ga and Zn were on average 10 to 12% too small with the usual potentials, and 2 to 4% with semicore ones, which free the next s and p shells. With either they were about 4% too small at O, and 3% too large at H. In four cells of amorphous InGaZnO₄, semicore potentials raised In's by 10%, Ga's by 9% and Zn's by 4%. No value here is corrected for that. In five defects' cells with the usual potentials, a cutoff of 600 eV or four k-points moved an element's in r²SCAN by under 1% on average. No larger cell was tried, and no second code has repeated a film.", "lab_check": "Against seven measured couplings of Zn, Ga and O in crystalline oxides and hydroxides, r²SCAN's median miss was 20%, which misses our bar of 15%, LAK's 20% and HSE06's 18%. r²SCAN's were 20 to 26% too small at three Ga, 43% at the one Zn, and up to 17% too large at three O. With semicore potentials, which we tried afterwards, its median miss was 18%. We found none at In or H, or in a film.", "series": "Quadrupole couplings: oxygen vacancies in amorphous In–Ga oxide (In:Ga = 1:2)", "cell": {"name": "cell 8, site 115", "atoms_with_no_defect": "In24 Ga48 O108", "side_Å": 13.18, "film's_density_g/cm³": 5.82}, "charge": "+2", "metals_about_the_vacant_site_in_the_perfect_film": "In2Ga", "atoms_within_4_Å_of_the_defect_or_described_below,_by_their_numbers_in_this_cell,_xyz_in_Å": "the vacant site: 0.00 0.00 0.00; In 19: -1.91 -1.10 0.10; In 3: 0.61 -1.02 -1.97; O 143: -1.47 -0.53 -1.91; O 110: -0.80 -1.64 1.83; O 133: -0.39 -2.60 -0.73; O 136: 2.45 -0.91 -1.02; Ga 59: 1.23 2.29 1.05; O 154: -0.55 2.73 0.90; O 172: 1.47 1.10 2.39; O 150: 1.19 1.01 -2.62; O 139: 2.25 2.13 -0.40; Ga 33: 0.30 -3.07 1.29; O 149: -3.26 0.38 1.02; Ga 64: 3.24 0.80 -1.06; O 83: -1.31 2.58 -2.10; Ga 63: 0.42 2.66 -2.49; In 12: -2.48 2.30 1.64; O 93: 2.09 -3.04 0.82", "about_this_form": ["The film doesn't go back once this defect is undone, so its changes include a lasting rearrangement."], "nuclei": [{"nucleus": "¹⁷O of atom 139", "is": "the most changed O within 4 Å", "neighbours_(and_how_many_O_each_metal_has)": "Ga at 1.78 Å (4 O), Ga at 1.79 Å (4 O)", "from_the_defect_Å": 3.12, "in_the_perfect_film": "Ga at 1.84 Å (4 O), Ga at 1.87 Å (5 O), Ga at 1.91 Å (4 O)", "moved_from_there_Å": 0.3, "in_the_perfect_film_in_r²SCAN": {"C_Q_MHz": 5.83, "η": 0.28}, "C_Q_MHz": {"r²SCAN": -5.77, "LAK": -5.45, "HSE06": -5.99}, "η": {"r²SCAN": 0.67, "LAK": 0.69, "HSE06": 0.64}}, {"nucleus": "¹¹⁵In of atom 19", "is": "the most changed metal within 4 Å", "neighbours": "O at 2.06, 2.12, 2.14, 2.21 and 2.29 Å; nearest metal In at 3.12 Å", "from_the_defect_Å": 2.2, "in_the_perfect_film": "O at 2.05, 2.09, 2.18, 2.22, 2.29 and 2.40 Å; nearest metal In at 3.06 Å", "moved_from_there_Å": 0.23, "in_the_perfect_film_in_r²SCAN": {"C_Q_MHz": -295, "η": 0.73}, "C_Q_MHz": {"r²SCAN": 163, "LAK": 158, "HSE06": 173}, "η": {"r²SCAN": 0.38, "LAK": 0.39, "HSE06": 0.37}}], "other_atoms_within_4_Å": {"columns": "the atom (and its neighbours), its distance from the defect in Å, C_Q in MHz in the perfect film in r²SCAN, the same here in r²SCAN, LAK and HSE06, and η here in r²SCAN", "rows": ["In 3 (5 O, was 6 O) 2.30 282 252 246 264 0.81", "O 143 (In2Ga) 2.47 5.71 6.63 6.33 6.78 0.46", "O 110 (InGa2) 2.58 6.26 6.20 5.76 6.42 0.23", "O 133 (In2Ga2) 2.73 -4.18 3.96 3.87 4.02 0.90", "O 136 (InGa2) 2.81 5.37 5.91 5.57 6.09 0.14", "Ga 59 (4 O) 2.81 17.9 29.5 29.8 30.8 0.51", "O 154 (In2Ga) 2.92 5.90 6.10 5.79 6.31 0.56", "O 172 (In2Ga) 3.01 4.91 4.05 3.68 4.22 0.34", "O 150 (InGa2, was InGa3) 3.05 3.13 4.44 4.24 4.60 0.25", "Ga 33 (5 O) 3.35 24.3 23.5 23.7 24.2 0.58", "O 149 (In4) 3.44 4.69 4.82 4.55 5.06 0.15", "Ga 64 (4 O, was 5 O) 3.50 22.7 23.1 23.3 23.9 0.88", "O 83 (Ga2) 3.58 -5.05 4.96 4.63 5.18 0.89", "Ga 63 (4 O) 3.67 22.5 29.2 29.4 30.2 0.33", "In 12 (5 O) 3.76 151 205 202 217 0.68", "O 93 (In2Ga) 3.78 5.50 5.34 5.08 5.45 0.20"]}, "run_times": ["r²SCAN ground state, with core levels and field gradients, in VASP, 2 runs (179 to 180 atoms): 574 to 852 s each on 16 vCPUs (AMD EPYC, Intel Xeon).", "LAK ground state, with core levels and field gradients, in VASP (179 atoms): 611 s on 16 vCPUs (Intel Xeon).", "HSE06 ground state, with core levels and field gradients, in VASP (179 atoms): 3,726 s on 16 vCPUs (AMD EPYC)."]}